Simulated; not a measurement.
{"formula": "Ca2FePdN", "space_group": "P4/mmm", "property": "orbital make-up of the electronic states", "method": {"name": "r²SCAN, with Löwdin's projections of the states", "program": "our DFT code", "known_error": "In our tests on 61 crystals, our DFT code and VASP agreed within 0.05 eV on a centre and 1 point on a share nine times in ten, but another choice of orbitals often changes a share by 10 to 60% of itself, and typically moves a centre by 0.1 eV, or by 0.3 for an early metal's d and 0.7 for a metal's p."}, "notes": ["Our DFT code projects the states on free atoms' orbitals, made orthogonal by Löwdin's method, and our own script averages over energy, so counts and shares are approximate.", "A shell's centre is the mean energy of the middle 80% of its filled states, over all its element's atoms, and its marks are the means around their 10% and 90% points. Its count includes its share of the bonds, so a formally empty shell has one too.", "What a shell has below the lowest energy that is counted, as in the 2s bands of N, O and F, is left out, so its count can be short.", "Energies are from the Fermi level, and states are counted down to −12 eV. A shell may have gaps between its marks, so its centre is a mean and needn't be a level. Weight in a distant band can pull a mark far out, and the centre too.", "Densities of states are of both spins, and are converged to about 5%, except beside narrow peaks and in dips. Those at the Fermi level are averaged over about 0.1 eV, so beside a steep edge they take in its tail.", "The rest of the states lies in shells that aren't named, such as most elements' outer s, or in no orbital, as between the atoms. Most metals' empty p shells aren't projected on, so their neighbours' counts and shares take in part of that weight.", "The empty d shell of Ca is projected on for the shares, and not for the counts.", "The d shell of Ca is wide enough to take in part of the neighbours' states, so its weight at the Fermi level can be too high.", "The remaining notes are on the crystal's structure and ground state.", "r²SCAN can give a metal moments that are too large, or that the real one lacks, and can choose the wrong order.", "r²SCAN puts the magnetic metals Cr, Fe and Co too low in energy beside many of their compounds, so this crystal's energy above the hull may be too high."], "values": {"filled_shells": {"Fe 3d": {"electrons_per_atom": 6.5, "centre_eV": -2.71, "lower_mark_eV": -5.1, "upper_mark_eV": -0.9}, "Pd 4d": {"electrons_per_atom": 9.7, "centre_eV": -2.54, "lower_mark_eV": -3.0, "upper_mark_eV": -1.9}, "N 2p": {"electrons_per_atom": 4.6, "centre_eV": -3.98, "lower_mark_eV": -5.9, "upper_mark_eV": -1.7}}, "states_at_the_fermi_level_per_eV_per_atom": 0.12, "mean_states_per_eV_per_atom_in_ranges_from_the_fermi_level": {"−1.5 to 0 eV": 0.43, "−0.3 to 0 eV": 0.11, "0 to 0.3 eV": 0.18, "0 to 1.5 eV": 0.47}, "shares_at_the_fermi_level_percent": {"Ca 3d": 39, "Fe 3d": 18, "Pd 4d": 8, "N 2p": 6, "the rest": 29}, "states_at_the_fermi_level_per_eV_per_atom_of_its_element": {"Ca 3d": 0.12, "Fe 3d": 0.11, "Pd 4d": 0.047, "N 2p": 0.04}}, "structure": {"cell": {"a": 4.982, "c": 3.647}, "sites": [["Ca", "2e", 0, 0.5, 0.5], ["Fe", "1a", 0, 0, 0], ["Pd", "1c", 0.5, 0.5, 0], ["N", "1b", 0, 0, 0.5]], "relaxed_in": "r²SCAN", "starting_structure": "a calculated one from the Alexandria database"}, "ground_state": {"method": "r²SCAN", "program": "our DFT code", "energy_above_hull_meV_per_atom": 47, "magnetic_order": "antiferromagnetic"}, "notes_on_the_results": {"notes": ["Within 1.5 eV of the Fermi level the density of states, per eV and atom and averaged over about 0.1 eV, is highest (1.18) at −0.95 eV. It stays above half of that from −1.18 to −0.78 eV. Within 1.5 eV of the Fermi level it is lowest (0.100) at −0.20 eV."]}, "run_times": {"this_property": ["Our DFT code, r²SCAN single point with density of states, 2 runs (10 atoms, 7×7×7 k-mesh, 13×13×13 k-mesh for the density of states, spin-polarised): 18 to 29 s each on 16 vCPUs.", "Of these, the runs added for the analysis of the shells (methods run: r²SCAN) used 4.8 vCPU-minutes.", "Of these, the runs added for the analysis of the Fermi level (methods run: r²SCAN) used 7.7 vCPU-minutes.", "A calculation may also rest on runs that weren't added for it."]}}